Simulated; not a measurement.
{"formula": "RbLiPuS3", "space_group": "Cmcm", "property": "magnetic ground state among collinear orders", "method": {"name": "r²SCAN+rVV10", "program": "dft", "known_error": "On compounds of Ce, Yb and the actinides in our tests, it told rightly whether a magnet has a net moment or is an antiferromagnet in 29 of 41, and gave moments to 30 of 43 that have no magnetic order."}, "notes": ["The moments are spins alone, and a site's is that within a sphere whose radius is about 0.4 of its atom's shortest bond.", "A label such as S1 counts that element's sites, in the structure's order.", "The values with spin–orbit coupling rest on a further run, with no atom moved and the spins started along c. All the others leave it out. A small change in an actinide's spin doesn't show that the coupling matters little.", "A partly filled 5f shell has several states in r²SCAN, and a calculation can end in one that is up to 0.1 eV per atom above the lowest, with another gap and another ranking of the magnetic orders.", "The moments on plutonium are the spins alone, without the orbital moment, which opposes the spin and is usually as large or larger. The real moments on plutonium, and their order, may be quite different, or they may vanish. With five 5f electrons plutonium's real moment is about 1 μB at most, and with six it is zero, so a larger spin here doesn't mean a larger real moment.", "r²SCAN puts the filled 5f levels of plutonium too high and the empty ones too low, so the real gap may be much wider than r²SCAN's.", "With spin–orbit coupling a gap in r²SCAN+rVV10 is usually too narrow, so it needn't be nearer the real one than the gap without."], "caution": "Some of these results are doubtful; see the notes after them.", "structure": {"cell": {"a": 4.086, "b": 13.991, "c": 10.459}, "sites": [["Rb", "4c", 0, 0.2605, 0.25], ["Li", "4c", 0, 0.5396, 0.25], ["Pu", "4a", 0, 0, 0], ["S", "4c", 0, 0.9489, 0.25], ["S", "8f", 0, 0.3799, 0.5498]], "relaxed_in": "r²SCAN+rVV10", "starting_structure": "a calculated one from the Open Quantum Materials Database"}, "values": {"magnetic_order": "ferromagnetic", "kind_of_order_is_decided_in_this_method": false, "net_moment_μB_per_formula_unit": 4.0, "magnetisation_T": 0.31, "site_moments_μB": {"Pu": 4.01, "S1": -0.07, "S2": -0.08}, "with_spin_orbit": {"sizes_of_spin_moments_μB": {"Pu": 3.81}, "net_spin_moment_μB_per_formula_unit": 3.86}, "without_it_on_the_same_k_points": {"sizes_of_spin_moments_μB": {"Pu": 4.01}, "net_spin_moment_μB_per_formula_unit": 4.0}, "list_of_orders": [{"order": "parallel spins", "energy_meV_per_magnetic_atom": 0}, {"order": "spins opposed in none of the Pu–Pu pairs at 4.09 Å, none at 5.23 Å and all at 7.29 Å", "energy_meV_per_magnetic_atom": 0.1}, {"order": "spins opposed in none of the Pu–Pu pairs at 4.09 Å, half at 5.23 Å and all at 7.29 Å", "energy_meV_per_magnetic_atom": 5.9}, {"order": "spins opposed in none of the Pu–Pu pairs at 4.09 Å, half at 5.23 Å and none at 7.29 Å", "energy_meV_per_magnetic_atom": 5.9}, {"order": "spins opposed in all of the Pu–Pu pairs at 4.09 Å, all at 5.23 Å and half at 7.29 Å", "energy_meV_per_magnetic_atom": 27}]}, "ground_state": {"method": "r²SCAN+rVV10", "program": "dft", "energy_above_hull_meV_per_atom": 0}, "notes_on_the_results": {"notes": ["By their coarse meshes of k-points, the list's energies can be several meV off.", "The magnetic order is undecided, since the lowest states are too close to rank with confidence. One of them has opposed spins and no net moment, and the values are for another. The pairs that S bridges at over 140° are Pu–S–Pu at 5.23 Å (149°).", "This is the lowest state found from ten collinear starts. The list's distances and energies, per Pu, are from rougher runs with fewer k-points, on the structure relaxed from parallel spins. With the full k-points, and relaxed only where that promised a gain, the best other state lies within 0.1 meV per Pu of it. The list leaves out further states, from +9.3 up.", "A run with spin–orbit coupling can settle in several states, so it was started both afresh and from the saved density of a run without the coupling. The start from the density gives the values with the coupling, since it ended 12 meV per Pu atom below the fresh start, which had a gap of 0.70 eV. These starts can't rule out a still lower state. Each run that read the density was on the DFT code, and its time includes a repeat of the run that saved it."]}}